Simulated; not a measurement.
{"formula": "Sr2Sn(Se4)(OH)6·6H2O", "space_group": "P-1", "property": "Seebeck coefficient against doping and temperature", "of": {"carriers": "holes"}, "method": {"name": "Boltzmann equation at a constant relaxation time, on r²SCAN's bands with spin–orbit coupling and without rVV10", "program": "The DFT code and BoltzTraP2 26.3.1", "known_error": "In our tests on 18 doped crystals with gaps under 1 eV in r²SCAN, it missed 76 measured coefficients by 24 μV/K in the median, and nine in ten by under 100. Our checks add no k-points between the lines that a note describes, so a value can occasionally be off by several times what they show, above all where many bands cross near an edge, as in a supercell."}, "notes": ["Each mass is that of one parabolic band with as many holes and the same conductivity or Seebeck coefficient. Those are of the holes alone, and count the undoped crystal's own among them.", "While one sign of carrier conducts, the coefficient depends on how the relaxation time changes with energy, and not on its length. The second set of values has scattering in proportion to the density of states, which in doped crystals missed measurements by more, nearly always falling short, and sometimes had the wrong sign.", "The highest power factor is sought among the dopings of 10¹⁷ to 10²¹ per cm³ that give the coefficient the carriers' own sign, and leave the Fermi level within 0.5 eV of the gap.", "Doping only moves the Fermi level in the static crystal's bands, which is crude at 10²¹ per cm³. Phonon drag and polarons are left out, and whether the crystal can be so doped or so heated isn't calculated."], "caution": "Some of these results are doubtful; see the notes after them.", "structure": {"cell": {"a": 5.903, "b": 8.368, "c": 9.376, "alpha": 96.87, "beta": 104.98, "gamma": 110.17}, "sites": [["Sr", "2i", 0.3358, 0.7035, 0.9626], ["Sn", "1a", 0, 0, 0], ["O", "2i", 0.1266, 0.8437, 0.1278], ["O", "2i", 0.1446, 0.6363, 0.665], ["O", "2i", 0.1592, 0.4954, 0.1374], ["O", "2i", 0.2583, 0.9888, 0.8928], ["O", "2i", 0.2895, 0.2256, 0.142], ["O", "2i", 0.3052, 0.3822, 0.8575], ["H", "2i", 0.0126, 0.3559, 0.3925], ["H", "2i", 0.1337, 0.2997, 0.8531], ["H", "2i", 0.2176, 0.9053, 0.2329], ["H", "2i", 0.2049, 0.9813, 0.7845], ["H", "2i", 0.2235, 0.3997, 0.1384], ["H", "2i", 0.2377, 0.5644, 0.2417], ["H", "2i", 0.2529, 0.6586, 0.6009], ["H", "2i", 0.3159, 0.2311, 0.2501], ["H", "2i", 0.3081, 0.3681, 0.7531], ["Se", "2i", 0.215, 0.0087, 0.5155], ["Se", "2i", 0.4105, 0.3062, 0.5212]], "relaxed_in": "r²SCAN+rVV10", "starting_structure": "a calculated one from the Materials Project"}, "values": {"net_doping_per_cm3": [1e+18, 1e+19, 1e+20, 1e+21], "seebeck_coefficient_microvolt_per_K": {"300 K": [640, 442, 246, 79], "600 K": [642, 508, 311, 116], "900 K": [-320, 310, 330, 128]}, "seebeck_coefficient_with_scattering_by_density_of_states_microvolt_per_K": {"300 K": [610, 412, 217, 66], "600 K": [422, 489, 296, 118], "900 K": [-506, -86, 317, 133]}, "seebeck_coefficient_by_axis_microvolt_per_K": {"best conducting": {"300 K": [648, 450, 255, 89], "600 K": [692, 518, 320, 123], "900 K": [-478, 446, 339, 133]}, "second": {"300 K": [610, 412, 213, 10], "600 K": [383, 452, 255, 45], "900 K": [154, -186, 260, 68]}, "third": {"300 K": [607, 409, 218, 64], "600 K": [682, 486, 289, 100], "900 K": [619, 512, 319, 120]}}, "conductivity_over_relaxation_time_1e18_per_ohm_m_s": {"300 K": [0.011, 0.11, 1.1, 9.1], "600 K": [0.0098, 0.094, 0.92, 8.1], "900 K": [0.094, 0.1, 0.8, 7.0]}, "conductivity_over_relaxation_time_by_axis_1e18_per_ohm_m_s": {"best conducting": {"300 K": [0.026, 0.26, 2.6, 24], "600 K": [0.024, 0.24, 2.4, 22], "900 K": [0.21, 0.24, 2.1, 19]}, "second": {"300 K": [0.0067, 0.067, 0.63, 3.1], "600 K": [0.0048, 0.04, 0.38, 2.2], "900 K": [0.069, 0.066, 0.26, 1.6]}, "third": {"300 K": [0.00056, 0.0056, 0.051, 0.34], "600 K": [0.00038, 0.0038, 0.037, 0.28], "900 K": [0.00077, 0.0031, 0.029, 0.24]}}, "undoped_seebeck_coefficient_microvolt_per_K": {"600 K": -532, "900 K": -389}, "undoped_seebeck_coefficient_with_scattering_by_density_of_states_microvolt_per_K": {"600 K": -714, "900 K": -510}, "undoped_seebeck_coefficient_by_axis_microvolt_per_K": {"best conducting": {"600 K": -688, "900 K": -508}, "second": {"600 K": -18, "900 K": 64}, "third": {"600 K": 849, "900 K": 631}}, "undoped_conductivity_over_relaxation_time_1e18_per_ohm_m_s": {"600 K": 0.0052, "900 K": 0.11}, "undoped_conductivity_over_relaxation_time_by_axis_1e18_per_ohm_m_s": {"best conducting": {"600 K": 0.012, "900 K": 0.26}, "second": {"600 K": 0.0036, "900 K": 0.068}, "third": {"600 K": 3.3e-05, "900 K": 0.0006}}, "undoped_carriers_of_each_sign_per_cm3": {"600 K": 8.5e+16, "900 K": 2e+18}, "fermi_level_below_the_valence_band_top_eV": {"300 K": [-0.13, -0.07, -0.01, 0.1], "600 K": [-0.32, -0.2, -0.08, 0.08], "900 K": [-0.45, -0.34, -0.16, 0.06]}, "conductivity_mass_in_electron_masses": {"300 K": [2.5, 2.5, 2.6, 3.1], "600 K": [3.0, 3.0, 3.1, 3.5], "900 K": [3.5, 3.5, 3.5, 4.0]}, "seebeck_mass_in_electron_masses": {"300 K": [3.1, 3.1, 3.1, 2.8], "600 K": [2.6, 2.6, 2.6, 2.2], "900 K": [2.1, 2.1, 2.0, 1.6]}, "highest_power_factor_over_relaxation_time_1e10_W_per_m_K2_s": {"300 K": 7.8, "600 K": 13, "900 K": 14}, "doping_at_that_power_factor_per_cm3": {"300 K": 3e+20, "600 K": 5e+20, "900 K": 5e+20}, "seebeck_coefficient_at_that_power_factor_microvolt_per_K": {"300 K": 163, "600 K": 181, "900 K": 191}, "gap_of_these_bands_eV": 0.82}, "ground_state": {"method": "r²SCAN+rVV10", "program": "dft", "energy_above_hull_meV_per_atom": 0, "magnetic_order": "none"}, "notes_on_the_results": {"notes": ["The undoped crystal's own electrons and holes change the coefficient by 10 μV/K or more up to 10¹⁸ per cm³ at 600 K and up to 10¹⁹ at 900 K, and the second set's often at heavier doping and lower temperature too. Those values, of which some even have their sign reversed, hang on the gap, and on giving electrons and holes the same relaxation time. r²SCAN usually makes a gap too narrow. HSE06 gives these bands a gap of 1.45 eV.", "The bands have a gap of 0.82 eV, against a gap of 0.82 eV without spin–orbit coupling.", "Within 0.3 eV of their top, the valence bands have maxima at Γ (one valley).", "The sums count the calculated bands' states within 1.2 eV of the band edges, with BoltzTraP2's limit on the Fermi function's argument (fd._FD_XMAX) set to 60. For the second set, our script finds the mean squared velocity at each energy in bins of 0.005 meV, on up to eight randomly shifted k-meshes.", "BoltzTraP2 interpolated the bands from 1,876 k-points that symmetry leaves distinct, and misses further points near the edges by about 1 meV. The crystal's lattice planes lie up to 8.8 Å apart, so each k-point near a band edge was put on a line of 16 across the zone, at right angles to those planes. As a check, the sums were repeated with lines of half as many, and with a Fourier series that is smoother from one line to the next, each time with other random shifts. That changes the given tables of Seebeck coefficients and conductivities by 1% or less, with a coefficient's size taken as at least 86 μV/K and at most 500.", "The undoped values hang on the gap, and the coefficient above all on the assumption that electrons and holes have the same relaxation time. At 600 K they hold only for a perfect crystal, since a real one's defects can outnumber so few carriers. At 300 K so few carriers cross the gap that they aren't given.", "The values without an axis are for grains of all orientations side by side. In so low a symmetry the axes are the conductivity's principal ones, which are found anew at each doping and temperature. It can conduct under 5% as well along the third as it does at best, so the coefficient there is of little use, and a few carriers of the other sign can set it.", "The remaining notes are on the crystal's structure and ground state.", "At its size, the gap in r²SCAN+rVV10 is typically 20 to 40% too narrow, by our tests, and can be under half the real one."]}, "run_times": {"this_property": ["r²SCAN single point, 2 runs (37 atoms): 9 s (24 k-points) and 26 s (112 k-points) on 16 vCPUs (AMD EPYC).", "r²SCAN single point with band energies, 3 runs (37 atoms, 72 k-points): from 14 s (bands at 30 k-points) to 28 s (bands at 215 k-points) on 16 vCPUs (AMD EPYC), summing to 58 s.", "r²SCAN+SOC single point with band energies, 5 runs (37 atoms, 60 k-points): from 1.9 min (bands at 58 k-points) to 3.6 min (bands at 131 k-points) on 16 vCPUs (Intel Xeon), summing to 15 min.", "r²SCAN+SOC single point with band energies, 7 runs (37 atoms, 60 k-points): from 2.3 min (bands at 187 k-points) to 13 min (bands at 186 k-points) on 16 vCPUs (Intel Xeon), summing to 43 min.", "BoltzTraP2, band interpolation and Boltzmann transport, 3 runs (37 atoms, 5 bands): from 17 s (940 irreducible k-points) to 29 s (1,876 irreducible k-points) on 4 vCPUs (Intel Xeon), summing to 73 s.", "BoltzTraP2, band interpolation and search for valleys (37 atoms, 5 bands, 575 irreducible k-points): 5 s on 4 vCPUs (AMD EPYC).", "Together these used 16 vCPU-hours."]}}